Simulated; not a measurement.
{"step": "Al(N(CH3)2)3* + Co(tmeda)Cl2* → Al(N(CH3)2)3Cl* + Co(tmeda)Cl*", "abbreviations": {"tmeda": "tetramethylethylenediamine, C6H16N2"}, "face": "CoAl(110)", "about": "Part of a network of reactions for the thermal atomic layer deposition of CoAl on itself. The slab was cut from the crystal at rev-vdW-DF2's lattice (a = 2.839 Å), and is 6.2 Å thick, with its lowest 50% of atoms held and Al and Co outermost. It's the face that NiAl and RhAl have lowest in rev-vdW-DF2, and its surface energy is 5% above that of CoAl's own lowest, (210), at the middle of the film's range of chemical potentials. In rev-vdW-DF2's tests of this slab with Cl, CO and an adatom, a finer k-mesh than the energies' moved an energy of adsorption by up to 0.02 eV (0.8%), a wider cell (where the site was the same) by 0.006 eV (0.3%), and more held layers by 0.04 eV (1.9%), where the percentages are of those energies' mean size. The clean slab has no moment in rev-vdW-DF2, but r²SCAN+rVV10 has a magnetic state that is 41 meV an atom lower, which isn't used.", "method": "Plane-wave PAW DFT in our DFT code. rev-vdW-DF2 made the structures and vibrations, from starts that learned potentials proposed, and r²SCAN+rVV10, optB88-vdW and RPBE are single points on those structures. optB88-vdW is close kin to rev-vdW-DF2, so their agreement shows little, and RPBE has no dispersion, so it binds large fragments too weakly. A star marks what is adsorbed. Each fragment is alone in its cell on a clean face, where a film that grows is crowded and rough. Energies are electronic, with no zero-point energy unless they say so. The slab is Al56Co56, with its lowest 56 atoms held, in a cell of 1.60 nm² by 25 Å, with a dipole correction. Its k-mesh is 2×2 shifted for structures and 2×2 shifted for energies, which are extrapolated from a Gaussian smearing of 0.2 eV. Each energy had a search for lower electronic states. rev-vdW-DF2's also tested for a magnet, and the other methods have spin only where it found one. Wavenumbers are with the slab held still, so by the reduced mass the stretch of a bond to one of its atoms is too low, by up to about half where that atom is much the lighter. Reactants and products are each at their lowest found, and apart, from runs that aren't among those timed here. For a metal complex that any cycle doses, a whole silane, H2, O2, O3 and N2O, that is only among the forms in which it lands from the gas. Atoms count as bonded within 1.22 times the sum of their covalent radii plus 0.1 Å, and hollows of different stacking aren't told apart.", "search": "The learned potential PET-MAD began 18 scans and 40 guesses with the bonds half made, and refined the lowest, which it also tried at 24 other places. Another learned potential climbed from 32 copies of the lowest tops. A second search began from a low pose of Al(N(CH3)2)3* that DFT had relaxed. DFT tried 3 of the lowest paths, and a lower one may exist. Moves between sites and conformers are taken to be faster than the step. One calculator jumped between all these structures, which is the likely cause of any warning on its trajectory's energy.", "known_errors": ["Against 15 barriers of small molecules on Ru, Rh, Ir and NiAl, derived from measurements (three are those of functionals that match molecular beams, one of them RPBE), the mean absolute error was 0.41 eV (46% of the mean size) in rev-vdW-DF2, 0.50 (55%) in r²SCAN+rVV10, 0.35 (39%) in optB88-vdW and 0.16 (18%) in RPBE. On average rev-vdW-DF2 put the 7 from the gas 0.56 eV (77%) too low, the 5 splittings on the surface 0.29 eV (31%) too low and the 3 recombinations 0.28 eV (22%) too high. In rev-vdW-DF2, 29 differences between them of over 0.2 eV (0.87 on average) were 58% off, and 86% had the right sign. So rev-vdW-DF2 missed our pass mark (0.2 eV and 25%, with differences under 50% off and 85% right in sign). RPBE met it. Trends between faces are barely tested. No measured case had a halogen, a precursor or a large ligand, or was on Mo or a silicide.", "In all 26 whole reactions that were checked against tabulated enthalpies (of metal halides, carbonyls and RuO₄), all four methods put the way from the gaseous precursor to the film too far uphill, by a mean 1.6 to 1.9 eV a molecule (47% to 57% of the mean size). Their spread doesn't show this error, and how it's shared among the steps is unknown.", "A random 162 steps were searched again on PET-MAD alone, about three times as hard and from another seed. In rev-vdW-DF2 its top was over 0.1 eV lower (about 14% of a typical barrier) in 24, and that much higher in 11. Only 10 of the lower ones were converged saddles that lead to the products, and those were at most 0.5 eV lower.", "As a test of the program alone, VASP made r²SCAN+rVV10 single points on the same structures for 1099 steps of smaller fragments without spin. Its barriers differed from our DFT code's by a mean 0.004 eV (0.6% of their mean size), and by at most 0.03."], "outcome": "On the lowest proposed path DFT found no saddle, and its start relaxed straight to the products. The top is no stationary point: DFT relaxed it with its reacting coordinates held where PET-MAD's path was highest, and with springs on any other bond within the adsorbate that was about to part.", "top_above_the_reactants_eV": {"rev-vdW-DF2": 0.83, "optB88-vdW": 0.87, "RPBE": 1.61}, "reaction_energy_eV": {"rev-vdW-DF2": -0.4, "optB88-vdW": -0.37, "RPBE": 0.09, "signs": "differ, but only by RPBE's"}, "rates": {"about": "By transition-state theory, at kT/h over the highest in free energy of the top and the two sides, with no tunnelling, diffusion or count of equivalent paths. Where two fragments meet, a constant is per site, and is to be multiplied by both coverages. The adsorbate's atoms vibrate harmonically on a rigid slab, with imaginary modes and those under 50 cm⁻¹ raised to that, which understates the entropy of what is loosely bound.", "°C": [200, 300, 400], "forward": {"rev-vdW-DF2_zero_point_change_to_the_top_eV": 0.08, "rev-vdW-DF2_prefactor_over_the_top_at_300_°C_per_s": "1.0e+11", "log10_rate_constant_per_s": {"rev-vdW-DF2": [1.4, 3.0, 4.1], "r²SCAN+rVV10": [3.9, 5.0, 5.9], "optB88-vdW": [1.0, 2.7, 3.9], "RPBE": [-6.9, -3.9, -1.7], "range": [10.8, 8.9, 7.6], "range_without_RPBE": [2.9, 2.3, 2.0]}}, "backward": {"rev-vdW-DF2_zero_point_change_to_the_top_eV": -0.02, "rev-vdW-DF2_prefactor_over_the_top_at_300_°C_per_s": "4.7e+12", "log10_rate_constant_per_s": {"rev-vdW-DF2": [-0.2, 2.1, 3.6], "r²SCAN+rVV10": [-1.3, 1.2, 2.9], "optB88-vdW": [-0.2, 2.1, 3.6], "RPBE": [-3.3, -0.5, 1.4], "range": [3.1, 2.6, 2.2], "range_without_RPBE": [1.1, 0.9, 0.7]}}}, "in_rev-vdW-DF2": {"apart": {"Al(N(CH3)2)3*": "Al to 2 Al and 1 Co; N to 1 Al (×2)", "Co(tmeda)Cl2*": "Co to 1 Al and 1 Co; Cl to 2 Al and 1 Co; Cl to 1 Co", "Al(N(CH3)2)3Cl*": "Al to 1 Al; N to 1 Al; N to 1 Co (×2)", "Co(tmeda)Cl*": "Co to 2 Al and 1 Co; Cl to 1 Co"}, "along_the_path": {"top": {"eV_against_the_top_on_the_structures_mesh": 0.0, "parting_Co29–Cl55_Å": 2.64, "forming_Al1–Cl55_Å": 3.17, "bonded": "Al to 1 Al and 2 Co; N to 1 Co (×2); Co to 2 Al and 1 Co; Cl to 1 Al and 1 Co (×2)"}, "after": {"eV_against_the_top_on_the_structures_mesh": -0.43, "parting_Co29–Cl55_Å": 4.14, "forming_Al1–Cl55_Å": 2.18, "bonded": "N to 1 Co (×2); Co to 2 Al and 1 Co; Cl to 1 Al and 1 Co; Cl to 1 Al"}}, "at_the_top": {"bonds_to_the_slab_Å": {"Al1–Co(s)": [2.68, 2.9], "Al1–Al(s)": [2.91], "N6–Co(s)": [2.08], "N15–Co(s)": [2.13], "Co29–Al(s)": [2.51, 2.54], "Co29–Co(s)": [2.7], "Cl54–Co(s)": [2.27], "Cl54–Al(s)": [2.77], "Cl55–Co(s)": [2.23], "Cl55–Al(s)": [2.73]}, "own_bonds_Å": {"Al1–N6": 1.92, "C2–N6": 1.47, "N6–C7": 1.48, "Al1–N15": 1.92, "C11–N15": 1.48, "N15–C16": 1.48, "Al1–N24": 1.85, "C20–N24": 1.45, "N24–C25": 1.45, "Co29–N34": 2.25, "C30–N34": 1.47, "N34–C35": 1.48, "N34–C39": 1.48, "C39–C42": 1.52, "Co29–N45": 2.19, "C42–N45": 1.49, "N45–C46": 1.48, "N45–C50": 1.48, "Co29–Cl54": 2.52, "Co29–Cl55": 2.64}, "bader_charge_e": -0.92, "bader_charges_e": {"Al1": 2.23, "C2": 0.28, "N6": -1.28, "C7": 0.3, "C11": 0.28, "N15": -1.28, "C16": 0.29, "C20": 0.35, "N24": -1.36, "C25": 0.36, "Co29": 0.27, "C30": 0.29, "N34": -0.94, "C35": 0.29, "C39": 0.31, "C42": 0.3, "N45": -0.93, "C46": 0.28, "C50": 0.29, "Cl54": -0.63, "Cl55": -0.65}, "work_function_eV": {"clean": 5.01, "with_it": 3.45}, "d_band_centre_of_the_bonded_atoms_when_clean_eV": -0.72, "moment_of_the_cell_μB": 3.93, "largest_move_of_a_slab_atom_Å": 0.35, "wavenumbers_cm-1": "22i 40 46 53 62 66 73 79 93 96 104 113 121 125 129 132 139 140 167 179 181 199 200 207 219 224 228 232 236 238 242 251 255 258 262 268 271 278 282 313 321 330 340 359 364 377 391 393 404 417 436 442 466 472 498 499 528 578 587 598 759 785 894 909 914 939 971 981 987 996 1001 1007 1028 1048 1051 1052 1074 1080 1083 1085 1091 1097 1107 1111 1114 1132 1143 1145 1165 1185 1189 1197 1215 1229 1241 1266 1271 1332 1365 1366 1374 1383 1385 1387 1390 1394 1404 1405 1408 1414 1415 1416 1418 1420 1423 1425 1426 1427 1434 1437 1438 1441 1444 1445 1448 1449 1451 1452 1455 1457 1471 2681 2820 2826 2834 2837 2849 2856 2864 2871 2877 2879 2886 2888 2893 2905 2907 2911 2923 2959 2961 2974 2983 2983 2986 2989 2999 3007 3032 3063 3064 3067 3083 3091 3100", "structure_Å": "Al1 0.00 0.00 2.43; C2 0.27 2.73 2.76; H3 0.23 2.61 3.86; H4 -0.75 2.83 2.36; H5 0.79 3.68 2.54; N6 1.01 1.61 2.15; C7 2.37 1.73 2.70; H8 2.34 1.84 3.81; H9 2.86 2.63 2.29; H10 2.98 0.86 2.45; C11 -2.78 0.88 2.75; H12 -3.83 0.71 2.45; H13 -2.51 1.87 2.37; H14 -2.74 0.90 3.86; N15 -1.90 -0.18 2.22; C16 -2.49 -1.47 2.62; H17 -3.35 -1.74 1.96; H18 -2.89 -1.43 3.65; H19 -1.75 -2.29 2.57; C20 1.58 -0.51 4.87; H21 1.67 0.28 5.65; H22 1.71 -1.48 5.41; H23 2.42 -0.40 4.18; N24 0.30 -0.46 4.20; C25 -0.72 -0.75 5.19; H26 -1.73 -0.54 4.83; H27 -0.57 -0.12 6.09; H28 -0.69 -1.81 5.53; Co29 4.52 -3.57 1.93; C30 3.44 -6.03 3.54; H31 2.88 -6.35 2.64; H32 4.47 -6.38 3.46; H33 2.96 -6.48 4.44; N34 3.43 -4.56 3.63; C35 2.02 -4.17 3.84; H36 1.93 -3.10 4.04; H37 1.61 -4.73 4.70; H38 1.44 -4.40 2.94; C39 4.27 -4.15 4.78; H40 5.17 -4.78 4.78; H41 3.74 -4.34 5.74; C42 4.66 -2.68 4.69; H43 5.19 -2.37 5.61; H44 3.75 -2.07 4.61; N45 5.49 -2.40 3.49; C46 5.52 -0.93 3.28; H47 6.18 -0.69 2.43; H48 5.89 -0.42 4.18; H49 4.51 -0.57 3.04; C50 6.90 -2.79 3.76; H51 7.49 -2.68 2.84; H52 6.96 -3.84 4.08; H53 7.32 -2.14 4.55; Cl54 6.30 -5.35 2.08; Cl55 2.60 -1.76 2.01; Al(s) 0.95 -1.12 -0.08; Co(s) 1.00 1.38 0.09; Co(s) -1.38 -0.30 0.15; Al(s) 5.68 -2.63 -0.09; Al(s) 3.23 -4.45 -0.07; Co(s) 5.58 -5.07 -0.05; Al(s) 7.96 -6.00 -0.04; Co(s) 3.32 -2.00 -0.09"}}, "doubts": ["Some of these results are doubtful; see the notes after them."], "notes_on_the_results": {"doubts": ["Co(tmeda)Cl2* has a moment, but r²SCAN+rVV10 would make the whole slab a magnet. So that method ran without spin, and its energy includes rev-vdW-DF2's change with spin, of -0.65 eV.", "Co(tmeda)Cl2* has a moment in RPBE that differs from rev-vdW-DF2's by over 2 μB, so that energy may include the slab's own magnetism.", "Co(tmeda)Cl* has a moment, but r²SCAN+rVV10 would make the whole slab a magnet. So that method ran without spin, and its energy includes rev-vdW-DF2's change with spin, of -0.22 eV.", "The top has a moment, but r²SCAN+rVV10 would make the whole slab a magnet. So that method ran without spin, and its energy includes rev-vdW-DF2's change with spin, of -0.53 eV.", "The top has a moment in RPBE that differs from rev-vdW-DF2's by over 2 μB, so that energy may include the slab's own magnetism."]}, "run_times": ["a search for a fragment's poses with the learned potential PET-MAD (140 atoms): 3,580 s on 16 vCPUs (AMD EPYC).", "a search for a step's saddles with the learned potential PET-MAD, 2 runs (167 atoms): 3,237 to 8,907 s each on 16 vCPUs (Intel Xeon).", "rev-vdW-DF2 search for a saddle and its ends in our DFT code, with the learned potential PET-MAD choosing the steps, 3 runs (167 atoms): 2,554 to 38,408 s each on 16 vCPUs (AMD EPYC, Intel Xeon).", "rev-vdW-DF2 relaxation of a slab in our DFT code (112 atoms): 90 s on 16 vCPUs (AMD EPYC).", "rev-vdW-DF2 single point on a slab in our DFT code, with a search for lower electronic states, 4 runs (112 to 167 atoms): 39 to 1,144 s each on 16 vCPUs (AMD EPYC, Intel Xeon).", "r²SCAN+rVV10 single point on a slab in our DFT code, with a search for lower electronic states, 2 runs (112 to 167 atoms): 229 to 423 s each on 16 vCPUs (AMD EPYC, Intel Xeon).", "optB88-vdW single point on a slab in our DFT code, with a search for lower electronic states, 2 runs (112 to 167 atoms): 59 to 3,588 s each on 16 vCPUs (AMD EPYC, Intel Xeon).", "RPBE single point on a slab in our DFT code, with a search for lower electronic states, 2 runs (112 to 167 atoms): 37 to 1,958 s each on 16 vCPUs (AMD EPYC, Intel Xeon).", "searches for saddles and their ends with a learned potential, and not DFT (167 atoms): 52 s on one shared H100.", "rev-vdW-DF2 relaxation of a held top in our DFT code, with the learned potential PET-MAD choosing the steps (167 atoms): 597 s on 16 vCPUs (Intel Xeon).", "rev-vdW-DF2 force constants of an adsorbate by finite differences in our DFT code, 10 runs (167 atoms): 1,561 to 5,199 s each on 16 vCPUs (AMD EPYC, Intel Xeon)."]}